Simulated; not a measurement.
{"formula": "Ca6AgAu3", "space_group": "P2_1/m", "property": "plasma frequency and Fermi velocity", "method": {"name": "r²SCAN", "program": "The DFT code and BoltzTraP2 26.3.1", "known_error": "In our tests on 28 metals, its plasma frequencies missed the measured ones by 13% in the median and were mostly too high, most of all in the magnets Fe and FeSn, at 1.7 and 2.6 times the measured."}, "notes": ["BoltzTraP2 interpolated the bands from 1965 irreducible k-points. The sums over the Fermi surface are at 300 K, without spin–orbit coupling. The plasma frequency is Drude's, unscreened. All electrons are taken to have one mean free path λ, which isn't calculated. Correlations that make electrons heavier are left out."], "values": {"plasma_frequency_eV": 2.48, "rms_fermi_velocity_1e5_m_per_s": 3.17, "resistivity_times_mean_free_path_1e-16_ohm_m2": 27.3, "lowest_plasma_frequency_eV": 2.27, "highest_plasma_frequency_eV": 2.76, "resistivity_times_mean_free_path_along_best_axis_1e-16_ohm_m2": 22.0, "resistivity_times_mean_free_path_along_worst_axis_1e-16_ohm_m2": 33.0}, "structure": {"cell": {"a": 11.025, "b": 4.327, "c": 13.031, "beta": 110.12}, "sites": [["Ca", "2e", 0.0241, 0.25, 0.3877], ["Ca", "2e", 0.0762, 0.25, 0.909], ["Ca", "2e", 0.3925, 0.25, 0.568], ["Ca", "2e", 0.6566, 0.25, 0.9027], ["Ca", "2e", 0.6627, 0.25, 0.204], ["Ca", "2e", 0.7553, 0.25, 0.6786], ["Ag", "2e", 0.4223, 0.25, 0.2908], ["Au", "2e", 0.1368, 0.25, 0.1597], ["Au", "2e", 0.3988, 0.25, 0.9633], ["Au", "2e", 0.8041, 0.25, 0.4659]], "relaxed_in": "r²SCAN", "starting_structure": "a calculated one from the Alexandria database"}, "ground_state": {"method": "r²SCAN", "program": "dft", "energy_above_hull_meV_per_atom": 74, "magnetic_order": "none"}, "notes_on_the_results": {"notes": ["The plasma frequency is 2.76 eV along b, 2.40 at 5° from c and 2.27 at 5° from the normal to the bc plane, with a root mean square of 2.48. On their own k-mesh, these sums have 0.69 states per eV and atom at the Fermi level.", "The resistivity times λ is 22.0 × 10⁻¹⁶ Ω m² along b, 29.4 at 5° from c and 33.0 at 5° from the normal to the bc plane, with a harmonic mean of 27.3."]}, "run_times": {"this_property": ["r²SCAN single point with band energies, 11 runs (20 atoms, 72 k-points): from 37 s (bands at 44 k-points) to 4.4 min (bands at 320 k-points) on 16 vCPUs, summing to 24 min.", "BoltzTraP2, band interpolation and Boltzmann transport, 5 runs (20 atoms, 10 bands): from 3 s (44 irreducible k-points) to 22 s (1,965 irreducible k-points) on 4 vCPUs (AMD EPYC), summing to 36 s.", "Together these used 6.3 vCPU-hours."]}}